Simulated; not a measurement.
{"formula": "Ag2MgGeO4", "space_group": "I-4", "property": "Seebeck coefficient against doping and temperature", "of": {"carriers": "holes"}, "method": {"name": "Boltzmann equation at a constant relaxation time, on r²SCAN's bands with spin–orbit coupling", "program": "The DFT code and BoltzTraP2 26.3.1", "known_error": "In our tests on 18 doped crystals with gaps under 1 eV in r²SCAN, it missed 76 measured coefficients by 24 μV/K in the median, and nine in ten by under 100."}, "notes": ["BoltzTraP2 interpolated the bands from 193 k-points that symmetry leaves distinct, and misses further points near the edges by about 1 meV.", "Each mass is that of one parabolic band with as many holes and the same conductivity or Seebeck coefficient. Those are of the holes alone, and count the undoped crystal's own among them.", "The values without an axis are for grains of all orientations side by side.", "While one sign of carrier conducts, the coefficient depends on how the relaxation time changes with energy, and not on its length. The second set of values has scattering in proportion to the density of states, which in doped crystals missed measurements by more, nearly always falling short, and sometimes had the wrong sign.", "Doping only moves the Fermi level in the static crystal's bands, which is crude at 10²¹ per cm³. Phonon drag and polarons are left out, and whether the crystal can be so doped or so heated isn't calculated.", "The remaining notes are on the crystal's structure and ground state.", "r²SCAN puts Cu's and Ag's filled d levels too high, so such a compound's gap is typically 0.8 to 1.5 eV too narrow, and can close."], "caution": "Some of these results are doubtful; see the notes after them.", "values": {"net_doping_per_cm3": [1e+18, 1e+19, 1e+20, 1e+21], "seebeck_coefficient_microvolt_per_K": {"300 K": [766, 567, 369, 176], "600 K": [631, 617, 421, 222], "900 K": [-353, 119, 437, 247]}, "seebeck_coefficient_with_scattering_by_density_of_states_microvolt_per_K": {"300 K": [718, 519, 324, 143], "600 K": [-705, 349, 389, 195], "900 K": [-393, -498, -146, 216]}, "seebeck_coefficient_by_axis_microvolt_per_K": {"a": {"300 K": [766, 567, 370, 176], "600 K": [682, 616, 419, 220], "900 K": [-318, 218, 437, 244]}, "c": {"300 K": [758, 560, 364, 189], "600 K": [-95, 646, 470, 277], "900 K": [-433, -378, 438, 316]}}, "conductivity_over_relaxation_time_1e18_per_ohm_m_s": {"300 K": [0.0079, 0.079, 0.79, 7.5], "600 K": [0.0066, 0.058, 0.58, 5.5], "900 K": [0.14, 0.078, 0.43, 4.0]}, "conductivity_over_relaxation_time_by_axis_1e18_per_ohm_m_s": {"a": {"300 K": [0.012, 0.12, 1.1, 11], "600 K": [0.0092, 0.084, 0.84, 7.9], "900 K": [0.15, 0.098, 0.61, 5.7]}, "c": {"300 K": [0.00064, 0.0063, 0.062, 0.56], "600 K": [0.0013, 0.0056, 0.056, 0.55], "900 K": [0.13, 0.039, 0.057, 0.53]}}, "undoped_seebeck_coefficient_microvolt_per_K": {"600 K": -530, "900 K": -367}, "undoped_seebeck_coefficient_with_scattering_by_density_of_states_microvolt_per_K": {"600 K": -586, "900 K": -373}, "undoped_seebeck_coefficient_by_axis_microvolt_per_K": {"a": {"600 K": -487, "900 K": -344}, "c": {"600 K": -626, "900 K": -418}}, "undoped_conductivity_over_relaxation_time_1e18_per_ohm_m_s": {"600 K": 0.0084, "900 K": 0.17}, "undoped_conductivity_over_relaxation_time_by_axis_1e18_per_ohm_m_s": {"a": {"600 K": 0.0087, "900 K": 0.18}, "c": {"600 K": 0.0078, "900 K": 0.16}}, "undoped_carriers_of_each_sign_per_cm3": {"600 K": 9.3e+16, "900 K": 2.1e+18}, "fermi_level_below_the_valence_band_top_eV": {"300 K": [-0.17, -0.11, -0.05, 0.02], "600 K": [-0.39, -0.27, -0.15, -0.03], "900 K": [-0.56, -0.46, -0.28, -0.09]}, "conductivity_mass_in_electron_masses": {"300 K": [3.6, 3.6, 3.6, 3.8], "600 K": [4.9, 4.9, 4.9, 5.2], "900 K": [6.7, 6.7, 6.7, 7.0]}, "seebeck_mass_in_electron_masses": {"300 K": [8.2, 8.2, 8.2, 7.8], "600 K": [6.2, 6.2, 6.1, 5.8], "900 K": [5.0, 5.0, 5.0, 4.8]}, "highest_power_factor_over_relaxation_time_1e10_W_per_m_K2_s": {"300 K": 23, "600 K": 27, "900 K": 24}, "doping_at_that_power_factor_per_cm3": {"300 K": 1e+21, "600 K": 1e+21, "900 K": 1e+21}, "seebeck_coefficient_at_that_power_factor_microvolt_per_K": {"300 K": 176, "600 K": 222, "900 K": 247}, "gap_of_these_bands_eV": 0.77}, "structure": {"cell": {"a": 5.054, "c": 8.599}, "sites": [["Ag", "2a", 0, 0, 0], ["Ag", "2c", 0, 0.5, 0.25], ["Mg", "2b", 0, 0, 0.5], ["Ge", "2d", 0, 0.5, 0.75], ["O", "8g", 0.1624, 0.2665, 0.6324]], "relaxed_in": "r²SCAN", "starting_structure": "a calculated one from the Alexandria database"}, "ground_state": {"method": "r²SCAN", "program": "dft", "energy_above_hull_meV_per_atom": 42, "magnetic_order": "none"}, "notes_on_the_results": {"notes": ["The undoped crystal's own electrons and holes change the coefficient by 10 μV/K or more up to 10¹⁸ per cm³ at 600 K and up to 10²⁰ at 900 K, and the second set's often at heavier doping and lower temperature too. Those values, of which some even have their sign reversed, hang on the gap, and on giving electrons and holes the same relaxation time. r²SCAN usually makes a gap too narrow. HSE06 gives these bands a gap of 1.93 eV.", "The bands have a gap of 0.77 eV, against a gap of 0.82 eV without spin–orbit coupling.", "Within 0.3 eV of their top, the valence bands have maxima at a point near k = (0.46, 0.01, 0) (4 valleys, in one spin–orbit branch), at the zone-boundary point k = (0.5, 0, 0.5) (2 valleys, in one spin–orbit branch, 0.03 eV lower), at a point near k = (0.13, 0.63, 0) (4 valleys, in one spin–orbit branch, 0.20 eV lower) and at a point near k = (0.14, 0.67, 0) (4 valleys, in one spin–orbit branch, 0.28 eV lower). Here k is in the reciprocal axes of the conventional cell. Valleys with a barrier of under 15 meV between them count as one. Where the coupling parts the spins, a valley that is named for a point may lie beside it.", "The undoped values hang on the gap, and the coefficient above all on the assumption that electrons and holes have the same relaxation time. At 600 K they hold only for a perfect crystal, since a real one's defects can outnumber so few carriers. At 300 K the gap is too wide for the sums to give them.", "The highest power factor is sought among the dopings of 10¹⁷ to 10²¹ per cm³ that give the coefficient the carriers' own sign, and leave the Fermi level within 0.5 eV of the gap. At 300, 600 and 900 K it is still rising at one of those limits."]}, "run_times": {"this_property": ["r²SCAN+SOC single point with band energies, 3 runs (8 atoms, 6×6×6 k-mesh): from 9 s (bands at 24 k-points) to 17 s (bands at 142 k-points) on 16 vCPUs (AMD EPYC), summing to 37 s.", "BoltzTraP2, band interpolation and Boltzmann transport (8 atoms, 12 bands, 193 irreducible k-points): 15 s on 4 vCPUs (AMD EPYC).", "BoltzTraP2, band interpolation and search for valleys (8 atoms, 12 bands, 193 irreducible k-points): 5 s on 4 vCPUs (AMD EPYC).", "Together these used 11 vCPU-minutes."]}}